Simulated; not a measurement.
{"subject": "A step of wet etching: the Ge–H bond of GeH(SiH₃)₂–H, attacked in water by H₂O₂, as an oxidant, with 3 further water molecules", "context": "The cluster is a free molecule that stands for one site of SiGe, with no lattice to hold it. The etchant is met in peroxide baths. Clusters and etchants are crossed systematically, so this needn't be a workable etch, and one step's rate isn't a film's etch rate.", "cluster_smiles": "[SiH3][GeH:1]([SiH3])[H:2]", "etchant_smiles": "[OH:3][OH:4]", "numbered_atoms": "1 is the centre, 2 leaves it, and 3 or an atom like it attacks, and parts from 4. Protons on N, O, S and halogens are free to move, so the names are of the starting forms.", "total_charge": 0, "method": {"search": "A learned potential (OrbMol-v2), with a correction for the solvent that we fitted to DFT, searched at random for the complexes, intermediates and saddles, with protons passing directly or by way of the other molecules. It kept only paths on which the named etchant breaks the named bond, though a water may bind the centre too, and which leave the cluster's other bonds whole. So an attack by another of the molecules, on another bond or on a capping group may be faster. Most of that search ran on a quicker network that we taught to copy the potential, which then refined the lowest. All structures are closed shells, so no path by way of radicals, or of the solid's own electrons and holes, was searched.", "structures_and_vibrations": "B3LYP-D4 in PySCF, in a C-PCM continuum of water with SMD's radii (but at least 2 Å for metals), then converged the lowest candidates, followed each saddle downhill to both its ends by relaxations in short steps, and gave the vibrations, by differences of its forces. Its basis is def2-SVP on H to F, and def2-TZVP on heavier atoms without the main groups' f functions, with diffuse functions on N, chalcogens and halogens. Every structure, vibration and energy here is from DFT or beyond. ", "energies": "Final energies are single points by PySCF, in the def2-TZVPD basis with density fitting, in SMD's continuum of water at 25 °C, with SMD18's radii for Br and I and at least 2 Å for each metal. Elements past Kr have def2's scalar-relativistic core potentials, and there is no other relativity, no spin–orbit coupling and no counterpoise correction. The second continuum is C-PCM, with 1.2 times the van der Waals radii (1.32 Å for H, and at least 2.4 Å for metals) and no surface tensions. The values in a vacuum are on the same structures. There most ions with two or more negative charges don't bind their last electrons, which only the basis holds in. CCSD(T) is a composite estimate of its basis limit in a vacuum, with ωB97M-V's solvation energy added: Hartree–Fock in quadruple zeta, MP2's correlation extrapolated from triple and quadruple zeta (both by PySCF), and Psi4's DLPNO-CCSD(T) less its local MP2 in triple zeta, with its normal cut-offs, but for a tight one on pairs and looser ones on triples. The bases are jun-cc-pV(n+d)Z for H, B to F and Al to Cl, cc-pwCVnZ for the d block, and aug-cc-pwCVnZ less its highest diffuse shell for the heavier p block, with core potentials from Cu on. The d block's outer cores and the heavier p block's d shells are correlated, and other cores are frozen. On 14 small reactions of ours, the local approximation was 0.014 eV (0.6% of their mean size) from canonical CCSD(T) on average, and at most 0.04 eV (3%), and bound every complex a little too weakly.", "charges_and_bond_orders": "Charges, Wiberg's bond orders (both in intrinsic atomic orbitals) and frontier levels are ωB97M-V's in SMD. Atoms are numbered by their lines in that point's own structure, and angles are in degrees.", "free_energies": "A free energy adds to each method's energy the zero-point and thermal terms of a rigid rotor and harmonic oscillator, with Grimme's free-rotor entropy for soft modes, at 1 mol/L. Each state is the lowest arrangement that was found for it, with no symmetry number or entropy of conformers, so values are for one bond. Changes of conformer and of hydrogen bonds, the moves of protons away from an intermediate's centre or within the reactants' and products' complexes, and a metal's uptake of water are all taken to be fast.", "barriers_and_rates": "The barrier is the largest rise in free energy along the path, from the separate reactants, their complex, or any intermediate that is reached before that rise's top. B3LYP-D4, with estimated thermal terms, judges which minima off the path are so reached. But where such a minimum seemed deep enough to raise the barrier, and its way in lay within about 30 kJ/mol of that top, ωB97M-V at 25 °C settles it for all methods. Every method's barrier is along the path that is lowest by ωB97M-V, which needn't be its own lowest. Rates are Eyring's, with no tunnelling or recrossing. The continuum is that of pure water at 25 °C at every temperature, which is a rough stand-in for a hot or concentrated bath, and its own entropy is counted in the energy. Bringing molecules together costs a gas's entropy here, so a barrier from the separate reactants probably grows too fast with temperature, by roughly 15 kJ/mol in 100 K, and these rates give no reliable activation energy."}, "known_errors": "These calculations missed their check against measurements, in every method. On 31 measured rates of molecules in water, ωB97M-V's barriers are 13 kJ/mol (17%) off on average, which is over a hundredfold in rate. It orders 49 of 53 clearly different pairs of molecules' rates rightly, but its differences are about as far off as the measured ones are large. Against 19 etch rates of Si, Ge and their compounds, each taken as one site's barrier, it's 27 kJ/mol (30%) off, and orders only 16 of 21 clear pairs rightly, so it doesn't predict selectivities. Its 22 activation energies are 30 kJ/mol (51%) too low on average. No molecule tested an oxidation, fluoride's attack on Si, or any bond of Si or Ge but Si–O, and nothing tested HfO₂, ZrO₂, a low-k film or any III–V compound but AlN. For bonds of Ge, ωB97M-V rightly makes SiGe slower than Si in TMAH, but with a barrier 40 kJ/mol (46%) too high. That of Ge in H₂O₂ is 57 (83%) too high, which wrongly makes it slower than Si there, though it really etches far faster. In our oxidations by peroxides, ωB97M-V is on average 14 kJ/mol (about 12% of the barrier) above CCSD(T) at 100 highest saddles whose O–O is over 1.7 Å, by up to 49, but on average level with it at 292 shorter ones. So a barrier with a long O–O is probably too high, and its choice between two mechanisms with unlike O–O lengths is unreliable. The products' complex is the lowest oxidised form that was found, which may lie further steps beyond the last saddle. In our own tests, three new searches in place of the one, with an earlier and less thorough way of following them up, moved 102 barriers by 4 kJ/mol (6%) on average, 13 of them by over 10, and by at most 26. Converging and vibrating the structures again in a triple-zeta basis on every atom moved 21 smaller cases' barriers by 1.2 kJ/mol (1.4%) on average, and by at most 4. The forces leave out the grid's response. Adding it, on a finer grid, moved 34 structures' free energies by 0.3 kJ/mol on average (0.4% of a typical barrier), and by at most 3.", "separate_reactants": {"about": "The zero of every level is the cluster alone at 1 mol/L, and the etchant together with its waters at 1 mol/L, each in the continuum.", "cluster": {"centre": "Ge2", "centre's_charge": 0.05, "centre's_neighbours": [{"atoms": "Ge2–H7", "group": "H, which leaves", "length_ang": 1.545, "bond_order": 0.97, "charge": -0.07}, {"atoms": "Ge2–Si1", "group": "SiH₃", "length_ang": 2.391, "bond_order": 1.0, "charge": 0.44, "angle_from_the_leaving_atom": 109}, {"atoms": "Ge2–Si3", "group": "SiH₃", "length_ang": 2.391, "bond_order": 1.0, "charge": 0.44, "angle_from_the_leaving_atom": 109}, {"atoms": "Ge2–H8", "group": "H", "length_ang": 1.545, "bond_order": 0.97, "charge": -0.07, "angle_from_the_leaving_atom": 107}], "highest_filled_eV": -9.633, "lowest_empty_eV": 1.108}, "etchant_with_its_waters": {"molecules": "H₂O₂ + 3 H₂O", "highest_filled_eV": -10.452}}, "mechanism": "oxidation in one step", "lowest_path_found": [{"point": "the reactants' complex", "molecules": "GeSi₂H₈ + H₂O₂ + 3 H₂O", "free_energy_at_25_C_kJ_per_mol": {"ωB97M-V": 29.4, "PBE0-D3(BJ)": 28.5, "r²SCAN-D4": 29.0, "LC-ωPBE-D3(BJ)": 28.2, "ωB97M-V in C-PCM": 39.5}, "energy_without_thermal_terms_by_ωB97M-V_kJ_per_mol": -19.6, "centre": "Ge2", "centre's_charge": 0.05, "centre's_neighbours": [{"atoms": "Ge2–H4", "group": "H, which leaves", "length_ang": 1.542, "bond_order": 0.97, "charge": -0.07}, {"atoms": "Ge2–Si1", "group": "SiH₃", "length_ang": 2.391, "bond_order": 1.0, "charge": 0.43, "angle_from_the_leaving_atom": 110}, {"atoms": "Ge2–Si3", "group": "SiH₃", "length_ang": 2.392, "bond_order": 1.0, "charge": 0.43, "angle_from_the_leaving_atom": 110}, {"atoms": "Ge2–H13", "group": "H", "length_ang": 1.546, "bond_order": 0.97, "charge": -0.07, "angle_from_the_leaving_atom": 107}]}, {"point": "saddle 1", "what": "Between the two ends of its descents, Ge2–O6 forms, H4–O6 forms, Ge2–H4 breaks, O5–O6 breaks, H18 moves from O9 to O7, H20 moves from O7 to O8, H21 moves from O8 to O5 and H23 moves from O6 to O9.", "unstable_mode_per_cm": "856i", "that_mode_mostly_changes": ["H4–O6", "Ge2–H4"], "free_energy_at_25_C_kJ_per_mol": {"ωB97M-V": 163.7, "PBE0-D3(BJ)": 126.6, "r²SCAN-D4": 87.8, "LC-ωPBE-D3(BJ)": 185.9, "ωB97M-V in C-PCM": 169.5}, "energy_without_thermal_terms_by_ωB97M-V_kJ_per_mol": 123.8, "centre": "Ge2", "centre's_charge": 0.11, "centre's_neighbours": [{"atoms": "Ge2–H4", "group": "H, which leaves", "length_ang": 1.677, "bond_order": 0.59, "charge": 0.06}, {"atoms": "Ge2–Si1", "group": "SiH₃", "length_ang": 2.391, "bond_order": 0.99, "charge": 0.46, "angle_from_the_leaving_atom": 105}, {"atoms": "Ge2–Si3", "group": "SiH₃", "length_ang": 2.392, "bond_order": 0.99, "charge": 0.45, "angle_from_the_leaving_atom": 105}, {"atoms": "Ge2–O6", "group": "OH(O)", "length_ang": 2.941, "bond_order": 0.13, "charge": -0.47, "hydrogen_bonds_accepted": 0, "angle_from_the_leaving_atom": 9}, {"atoms": "Ge2–H13", "group": "H", "length_ang": 1.544, "bond_order": 0.96, "charge": -0.05, "angle_from_the_leaving_atom": 103}], "other_changing_bonds": [{"atoms": "H4–O6", "length_ang": 1.307, "bond_order": 0.33}, {"atoms": "O5–O6", "length_ang": 1.791, "bond_order": 0.62}]}, {"point": "the products' complex", "molecules": "GeSi₂H₈O + 4 H₂O", "free_energy_at_25_C_kJ_per_mol": {"ωB97M-V": -328.9, "PBE0-D3(BJ)": -330.0, "r²SCAN-D4": -329.4, "LC-ωPBE-D3(BJ)": -330.4, "ωB97M-V in C-PCM": -326.1}, "energy_without_thermal_terms_by_ωB97M-V_kJ_per_mol": -386.3, "centre": "Ge2", "centre's_charge": 0.49, "centre's_neighbours": [{"atoms": "Ge2–H4", "group": "H(O), which leaves", "length_ang": 2.371, "bond_order": 0, "charge": 0.38}, {"atoms": "Ge2–Si1", "group": "SiH₃", "length_ang": 2.401, "bond_order": 0.97, "charge": 0.42}, {"atoms": "Ge2–Si3", "group": "SiH₃", "length_ang": 2.402, "bond_order": 0.96, "charge": 0.41}, {"atoms": "Ge2–O6", "group": "OH", "length_ang": 1.843, "bond_order": 0.73, "charge": -0.86, "hydrogen_bonds_accepted": 1}, {"atoms": "Ge2–H13", "group": "H", "length_ang": 1.543, "bond_order": 0.95, "charge": -0.08}]}], "barrier": {"at_25_C_kJ_per_mol": {"ωB97M-V": 163.7, "PBE0-D3(BJ)": 126.6, "r²SCAN-D4": 87.8, "LC-ωPBE-D3(BJ)": 185.9, "ωB97M-V in C-PCM": 169.5}, "range_over_the_methods_kJ_per_mol": 98.1, "that_range_as_percent_of_ωB97M-V's_barrier": 60, "by_ωB97M-V_it_runs": "from the separate reactants to saddle 1", "its_parts_by_ωB97M-V_kJ_per_mol": {"energy_in_a_vacuum": 90.0, "the_continuum": 33.8, "zero_point_energy": -7.2, "thermal_enthalpy": 1.8, "minus_T_times_entropy": 45.3}, "the_same_rise_by_the_structures'_B3LYP-D4_kJ_per_mol": 117.4}, "rates": [{"celsius": 25, "barrier_by_ωB97M-V_kJ_per_mol": 163.7, "log10_of_the_rate_per_second_with_1_mol_per_L_of_etchant": {"ωB97M-V": -15.9, "PBE0-D3(BJ)": -9.4, "r²SCAN-D4": -2.6, "LC-ωPBE-D3(BJ)": -19.8, "ωB97M-V in C-PCM": -16.9}, "log10_of_the_dilute_rate_constant_from_the_separate_reactants_by_ωB97M-V_L_per_mol_s": -15.9}, {"celsius": 80, "barrier_by_ωB97M-V_kJ_per_mol": 172.8, "log10_of_the_rate_per_second_with_1_mol_per_L_of_etchant": {"ωB97M-V": -12.7, "PBE0-D3(BJ)": -7.2, "r²SCAN-D4": -1.5, "LC-ωPBE-D3(BJ)": -16.0, "ωB97M-V in C-PCM": -13.6}}], "net_reaction": {"about": "That bond's reaction with the neutral reagent, between separate molecules in the continuum with no explicit water, each at 1 mol/L but for water, which is pure. The path's own products may differ from these, as by taking up water. Against eight measured equilibria, ωB97M-V's net reactions are 28 kJ/mol (109%) too favourable for the four in which HF replaces a borate's OH, and 6 (47%) off on average for the rest.", "smiles": "OO + [SiH3][GeH2][SiH3] >> O + [OH][GeH]([SiH3])[SiH3]", "free_energy_at_25_C_kJ_per_mol": {"ωB97M-V": -346.0, "PBE0-D3(BJ)": -341.7, "r²SCAN-D4": -342.6, "LC-ωPBE-D3(BJ)": -346.3, "CCSD(T)": -354.8, "ωB97M-V in C-PCM": -339.3}, "energy_without_thermal_terms_by_ωB97M-V_kJ_per_mol": -363.0}, "starts_in_the_search": 8542, "doubts": ["Some of these results are doubtful; see the notes after them."], "series": ["Ge–H, with H or SiH₃ on the centre, in which what changes is the number of SiH₃ groups on the centre", "MH–H with two M′H₃ groups, in which what changes is the elements M and M′", "GeH(SiH₃)₂–H with each etchant"], "structures_ang": {"the separate cluster": ["Si -1.481 -1.152 -0.720", "Ge -0.502 0.791 0.270", "Si 1.864 0.550 0.514", "H -1.223 -2.344 0.131", "H -2.951 -0.991 -0.875", "H -0.888 -1.396 -2.061", "H -0.806 2.025 -0.609", "H -1.141 1.042 1.655", "H 2.465 1.764 1.126", "H 2.170 -0.618 1.382", "H 2.494 0.328 -0.813"], "the reactants' complex": ["Si 1.106 -2.705 0.081", "Ge 2.010 -0.494 -0.012", "Si 2.151 0.468 2.173", "H 1.149 0.395 -0.932", "O -1.205 1.455 -2.947", "O -2.064 2.358 -2.217", "O -0.680 2.510 0.105", "O -1.697 0.063 0.951", "O -1.705 -0.859 -1.666", "H 0.891 -3.262 -1.280", "H -0.191 -2.706 0.807", "H 2.047 -3.596 0.810", "H 3.426 -0.555 -0.628", "H 3.126 -0.294 2.998", "H 0.825 0.412 2.843", "H 2.591 1.887 2.112", "H -1.412 0.573 -2.528", "H -1.200 -0.474 1.589", "H -1.559 2.497 -1.368", "H 0.246 2.370 -0.147", "H -0.967 1.646 0.482", "H -2.579 0.165 1.343", "H -1.737 -0.604 -0.715", "H -2.572 -1.250 -1.853"], "saddle 1": ["Si -3.076 -1.887 -0.360", "Ge -1.293 -1.426 1.164", "Si 0.870 -2.265 0.579", "H -1.121 0.242 1.138", "O -0.221 3.106 0.378", "O -0.728 1.433 0.768", "O 2.544 0.799 -1.547", "O 2.426 2.609 0.489", "O -0.169 0.743 -1.739", "H -3.379 -3.341 -0.361", "H -2.651 -1.473 -1.721", "H -4.291 -1.130 0.032", "H -1.662 -1.703 2.638", "H 1.050 -2.180 -0.891", "H 1.917 -1.456 1.251", "H 0.992 -3.682 1.007", "H -0.573 3.496 1.197", "H 0.821 0.671 -1.733", "H 2.932 -0.030 -1.228", "H 2.577 1.418 -0.773", "H 1.451 2.819 0.511", "H 2.621 2.223 1.356", "H -0.544 1.157 -0.187", "H -0.492 -0.142 -1.966"], "the products' complex": ["Si 2.416 -1.950 1.873", "Ge 1.868 -0.751 -0.134", "Si 0.073 -1.707 -1.411", "H 0.630 0.902 1.032", "O 0.355 2.384 -1.673", "O 1.366 0.950 0.369", "O -2.895 0.514 0.596", "O -0.679 0.718 2.167", "O -2.213 1.501 -1.850", "H 1.209 -2.040 2.735", "H 3.490 -1.245 2.618", "H 2.873 -3.323 1.535", "H 3.111 -0.483 -1.007", "H -1.147 -1.793 -0.570", "H 0.454 -3.075 -1.851", "H -0.217 -0.876 -2.607", "H 0.408 3.322 -1.436", "H 0.756 1.895 -0.903", "H -2.669 0.874 -0.301", "H -3.629 1.062 0.912", "H -1.504 0.628 1.624", "H -0.576 -0.137 2.612", "H -1.277 1.829 -1.808", "H -2.203 0.801 -2.521"]}, "notes_on_the_results": {"doubts": ["The structures' own method gives a barrier 46 kJ/mol lower, so ωB97M-V's own saddle may lie elsewhere."]}, "run_times": ["search by a learned potential (OrbMol-v2) plus a model of solvation (24 atoms): 658 s on 32 vCPUs (AMD EPYC).", "convergence of saddles, with the descents to their ends, by B3LYP-D4 in C-PCM water, in PySCF (24 atoms): 760 s on 8 vCPUs (AMD EPYC).", "relaxation of the lowest candidates by B3LYP-D4 in C-PCM water, in PySCF, 2 runs (24 atoms): 335 to 378 s each on 8 vCPUs (AMD EPYC).", "vibrations by B3LYP-D4 in C-PCM water, in PySCF, 3 runs (24 atoms): 529 to 569 s each on 16 vCPUs (AMD EPYC).", "search by a learned potential (OrbMol-v2) plus a model of solvation, 3 runs (11 to 13 atoms): 15 to 121 s each on 16 vCPUs (AMD EPYC).", "relaxation of the lowest candidates by B3LYP-D4 in C-PCM water, in PySCF, 5 runs (3 to 13 atoms): 17 to 130 s each on 4 vCPUs (AMD EPYC).", "vibrations by B3LYP-D4 in C-PCM water, in PySCF, 5 runs (3 to 13 atoms): 7 to 249 s each on 4 vCPUs (AMD EPYC, Intel Xeon).", "search by a learned potential (OrbMol-v2) plus a model of solvation, 2 runs (3 to 4 atoms): 10 to 60 s each on 4 vCPUs (AMD EPYC).", "def2-TZVPD single points in PySCF, in four functionals in SMD water, and in ωB97M-V also in C-PCM and a vacuum, 8 runs (3 to 24 atoms): 18 to 635 s each on 4 vCPUs (AMD EPYC, Intel Xeon)."]}